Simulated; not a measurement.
{"formula": "Fe3Co", "space_group": "Imma", "property": "orbital make-up of the electronic states", "method": {"name": "r²SCAN, with Löwdin's projections of the states", "program": "our DFT code", "known_error": "In our tests on 61 crystals, our DFT code and VASP agreed within 0.05 eV on a centre and 1 point on a share nine times in ten, but another choice of orbitals often changes a share by 10 to 60% of itself, and typically moves a centre by 0.1 eV, or by 0.3 for an early metal's d and 0.7 for a metal's p."}, "notes": ["Our DFT code projects the states on free atoms' orbitals, made orthogonal by Löwdin's method, and our own script averages over energy, so counts and shares are approximate.", "A shell's centre is the mean energy of the middle 80% of its filled states, over all its element's atoms, and its marks are the means around their 10% and 90% points. Its count includes its share of the bonds, so a formally empty shell has one too.", "Energies are from the Fermi level, and states are counted down to −12 eV. A shell may have gaps between its marks, so its centre is a mean and needn't be a level. Weight in a distant band can pull a mark far out, and the centre too.", "Densities of states are of both spins, and are converged to about 5%, except beside narrow peaks and in dips. Those at the Fermi level are averaged over about 0.1 eV, so beside a steep edge they take in its tail.", "The rest of the states lies in shells that aren't named, such as most elements' outer s, or in no orbital, as between the atoms. Most metals' empty p shells aren't projected on, so their neighbours' counts and shares take in part of that weight.", "The remaining notes are on the crystal's structure and ground state.", "r²SCAN puts the magnetic metals Cr, Fe and Co too low in energy beside many of their compounds, so one that has been made can seem unstable, most of all where that element is among its competing phases.", "r²SCAN can give a metal moments that are too large, or that the real one lacks, and can choose the wrong order."], "caution": "The crystal's structure or ground state is in some doubt; see the notes after the results.", "structure": {"cell": {"a": 2.831, "b": 4.024, "c": 16.12}, "sites": [["Fe", "4e", 0, 0.25, 0.0622], ["Fe", "4e", 0, 0.25, 0.3128], ["Fe", "4e", 0, 0.25, 0.5647], ["Co", "4e", 0, 0.25, 0.8114]], "relaxed_in": "r²SCAN", "starting_structure": "a calculated one from the Alexandria database"}, "values": {"filled_shells": {"Fe 3d": {"electrons_per_atom": 6.8, "centre_eV": -2.51, "lower_mark_eV": -4.6, "upper_mark_eV": -0.8}, "Co 3d": {"electrons_per_atom": 7.7, "centre_eV": -2.78, "lower_mark_eV": -4.8, "upper_mark_eV": -1.2}}, "states_at_the_fermi_level_per_eV_per_atom": 0.34, "mean_states_per_eV_per_atom_in_ranges_from_the_fermi_level": {"−1.5 to 0 eV": 1.18, "−0.3 to 0 eV": 0.5, "0 to 0.3 eV": 0.35, "0 to 1.5 eV": 0.6}, "shares_at_the_fermi_level_percent": {"Fe 3d": 66, "Co 3d": 12, "the rest": 22}, "states_at_the_fermi_level_per_eV_per_atom_of_its_element": {"Fe 3d": 0.3, "Co 3d": 0.17}}, "ground_state": {"method": "r²SCAN", "program": "our DFT code", "energy_above_hull_meV_per_atom": 27, "magnetic_order": "ferromagnetic"}, "notes_on_the_results": {"notes": ["Within 1.5 eV of the Fermi level the density of states, per eV and atom and averaged over about 0.1 eV, is highest (1.87) at the lower end of that range. Within 1.5 eV of the Fermi level it is lowest (0.33) at +0.05 eV.", "The remaining notes are on the crystal's structure and ground state.", "Another structure of this formula, one from the Materials Project in space group P4/mmm, lies 22 meV per atom below the crystal."]}, "run_times": {"this_property": ["Our DFT code, r²SCAN single point with density of states (8 atoms, 13×13×13 k-mesh, 23×23×23 k-mesh for the density of states, spin-polarised): 2.3 min on 16 vCPUs (AMD EPYC)."]}}